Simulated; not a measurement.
{"formula": "NaMnTiS4", "space_group": "P2/m", "property": "Bader charges", "method": {"name": "r²SCAN, with Bader's analysis of the density", "program": "our DFT code", "known_error": "In our tests on over 100 crystals, our DFT code's and VASP's mean charges of an element differed by 0.01 e in the median, and by about 0.3 e at most, in perchlorates, where our DFT code's match a calculation with all the electrons."}, "notes": ["Sites are numbered by element in the order of the structure's list, and are given only where an element's atoms differ by 0.05 e or more.", "A Bader charge is not an oxidation state: in a salt it's usually smaller, and in an alloy it also counts how the atoms share the space.", "Our own script averages the atoms' charges, and gives any maximum of the density on a bond between two like atoms of a non-metal or metalloid to those atoms.", "Electrons between the atoms, as in an electride, count as an atom's unless the density has a maximum there.", "The remaining notes are on the crystal's structure and ground state.", "Without a U, r²SCAN can turn an insulating sulfide or selenide with moments into a metal, as r²SCAN did GaV₄S₈ in our tests, though most such metals had no gap in HSE06 either.", "r²SCAN can give a metal moments that are too large, or that the real one lacks, and can choose the wrong order."], "caution": "The crystal's structure or ground state is in some doubt; see the notes after the results.", "structure": {"cell": {"a": 5.994, "b": 3.525, "c": 6.887, "beta": 89.99}, "sites": [["Na", "1a", 0, 0, 0], ["Mn", "1h", 0.5, 0.5, 0.5], ["Ti", "1c", 0, 0, 0.5], ["S", "2m", 0.331, 0, 0.695], ["S", "2n", 0.1664, 0.5, 0.298]], "relaxed_in": "r²SCAN", "starting_structure": "a calculated one, made by putting other elements into a structure from the Materials Project or the Crystallography Open Database and relaxing it with the learned potential PET-OMat"}, "values": {"mean_charges_e": {"Na": 0.87, "Mn": 1.35, "Ti": 1.87, "S": -1.02}, "charges_of_unlike_sites_e": {"S1": -0.97, "S2": -1.07}, "mean_basin_volumes_Å3": {"Na": 9.8, "Mn": 9.8, "Ti": 8.8, "S": 28.9}}, "ground_state": {"method": "r²SCAN", "program": "our DFT code", "energy_above_hull_meV_per_atom": 19, "magnetic_order": "ferromagnetic", "kind_of_order_is_decided_in_this_method": false}, "notes_on_the_results": {"notes": ["The remaining notes are on the crystal's structure and ground state.", "The magnetic order is undecided, since the lowest states are too close to rank with confidence."]}, "run_times": {"this_property": ["Our DFT code, r²SCAN single point with Bader charges (7 atoms, 588 k-points, spin-polarised): 25 s on 16 vCPUs (Intel Xeon)."]}}